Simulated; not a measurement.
{"formula": "MgHg2S3", "space_group": "Cmc2_1", "property": "point defect", "of": {"defect": "Li on Hg's site"}, "method": {"name": "HSE06 supercell at one k-point, with the atoms held where r²SCAN+rVV10 left them after a search in PBEsol, and corrected for its size", "program": "VASP 6.6.1, with our DFT code for the band gap and the permittivities, and pydefect 0.10.1 for the correction"}, "notes": ["Charges from +3 to −1 were calculated, in a supercell of 48 atoms whose images lie 9.8 Å apart. There, at one mean-value k-point, away from Γ, VASP relaxed 15 defect structures with PBEsol, and then, with r²SCAN+rVV10, the best at each charge that the defect held. A relaxation stops, often at its first step in the second functional, once it is predicted to gain under 4 meV more in the first or 8 meV in the second, and that gain is counted. One that runs out of steps may have up to 50 meV left. The size correction (after Kumagai and Oba) uses a static permittivity of 12.3 to 14.3 by axis.", "This Li has no valence electron left to give once the defect's charge is −1, so at +1 the further holes are on the host's atoms. Only the nearest neighbours are listed, so longer bonds may be left out.", "The remaining notes are on the crystal's structure and ground state.", "Without spin–orbit coupling, a narrow gap in r²SCAN+rVV10 of a compound of Sb, Te, Hg or Tl can be too wide as well as too narrow."], "values": {"host_band_gap_eV": 1.75, "stable_charges": [1, -1], "transition_levels": [{"charges": "+1/-1", "above_valence_band_eV": 0.31, "below_conduction_band_eV": 1.45}]}, "structure": {"cell": {"a": 12.297, "b": 7.113, "c": 6.719}, "sites": [["Mg", "4a", 0, 0.1656, 0], ["Hg", "8b", 0.1652, 0.3282, 0.4989], ["S", "4a", 0, 0.1514, 0.3625], ["S", "8b", 0.1608, 0.3306, 0.8799]], "relaxed_in": "r²SCAN+rVV10", "starting_structure": "a calculated one from the Alexandria database"}, "ground_state": {"method": "r²SCAN+rVV10", "program": "our DFT code", "energy_above_hull_meV_per_atom": 53, "magnetic_order": "none"}, "notes_on_the_results": {"notes": ["VASP then ran HSE06 on three of the defect's structures and on the perfect cell, with the atoms held. Those are the states that were stable in r²SCAN or might become so, and the hybrid hasn't tested any other charge. The valence-band top is the perfect cell's highest level, moved by r²SCAN's step from its k-point to the true top, and the gap of 1.8 eV is HSE06's by our DFT code. These values leave out spin–orbit coupling, which narrows the ground state's gap by 0.03 eV.", "As the Fermi level rises through the gap, the defect's charge goes from +1 to −1. (+1/−1) lies 0.31 eV above the valence-band top and 1.45 eV below the conduction-band bottom. It takes more than one electron at once (negative U), and there the charge 0 lies 0.24 eV higher by a hydrogen-like estimate.", "Counting from the valence-band top, the study from r²SCAN+rVV10's energies, in the same gap, has (+1/−1) at 0.16 eV.", "At a charge of −1, it has 4 S at 2.43 to 2.46 Å, where Hg had 4 S at 2.56 Å. At a charge of +1, it has 4 S at 2.31 to 2.42 Å, where Hg had 4 S at 2.56 Å, and lies 0.4 Å off the site, and 2 S atoms have moved 1.0 to 1.1 Å off their sites, and two S have formed a bond of 2.12 Å."], "on_the_method": {"known_error": "Only two deep acceptors' levels were checked, which were 0.06 and 0.13 eV deeper than measured."}}, "run_times": {"this_property": ["Our DFT code, r²SCAN single point, 2 runs (12 atoms): 12 s (36 k-points) and 14 s (128 k-points) on 4 vCPUs (AMD EPYC).", "Our DFT code, r²SCAN single point with band energies, 2 runs (12 atoms, 36 k-points): 11 s (bands at 4 k-points) and 29 s (bands at 57 k-points) on 4 vCPUs (AMD EPYC).", "Our DFT code, HSE06 single point (12 atoms, 64 k-points): 79 s on 16 vCPUs (AMD EPYC).", "Our DFT code, r²SCAN single point with band energies (12 atoms, 64 k-points, bands at 4 k-points): 18 s on 4 vCPUs (AMD EPYC).", "Our DFT code, r²SCAN DFPT Γ-point phonons, permittivity and Born charges with their ground state (12 atoms, 96 k-points, 288-point k-mesh for the density and further k-points of its own for the field's response): 2.7 min on 16 vCPUs (AMD EPYC).", "pydefect, finite-size charge corrections, 19 runs: 2 to 4 s each on 4 vCPUs, summing to 45 s.", "Its runs, timed or not, include those on the perfect crystal, and the semilocal search for the defect's structures."]}}